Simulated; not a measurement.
{"subject": "Segregation of B to the coincidence interface of Ru(0001) with Si-terminated 3C-SiC(111)", "series": ["Guests at the coincidence interface of Ru(0001) with Si-terminated 3C-SiC(111), in which the guest changes", "B at the interfaces of Ru (hcp), in which the other material or the faces that meet changes"], "method": "Plane-wave PAW r²SCAN, at a cutoff of 450 eV, with no spin–orbit coupling, zero-point energy or entropy. The periodic cell has 156 sites and one guest for every 0.76 nm² of the interface, 9.4 Å from its images. Its size is fixed, and its second interface, whose atoms are held, is 14.8 Å away across the Ru. The learned potential PET-MAD proposed forms at the interface from 48 starts. r²SCAN relaxed 6 of those forms, mostly the likeliest to be lowest. The perfect crystal, in a cell of 96 sites, was searched likewise. The starts had the guest both on sites and in holes, and an atom that it replaces goes to the perfect crystal. A guest beside a vacancy wasn't tried, and a large one may lie lower there. Nor was it tried on the sites of the SiC or inside that, where it may lie lower. Relaxations ran to 0.015 eV/Å, looser than the program's default, on 6 k-points with a Gaussian smearing of 0.25 eV. Each energy is a single point on 31 k-points, at a smearing of 0.15 eV, with a search for lower electronic states, extrapolated to no smearing. In those the program solves a few k-points and interpolates to the rest, which isn't its default, and the search's trials take a coarser mesh. The other cells' meshes are about as dense. The other methods are such single points on r²SCAN's lowest structures, scaled to their own volume of Ru: PBEsol (390 eV, lengths × 0.9954) and RPBE (390 eV, lengths × 1.0116). Neighbours are an element's atoms up to 1.25 times as far as its nearest. A segregation energy is a form's energy less that of the guest's lowest form in the perfect crystal, so a negative one means that the interface binds it. Whether the guest would dissolve or precipitate isn't tested.", "known_errors": "In our tests on 6 cases at interfaces, twice the area moved the lowest segregation energy by 0.04 eV on average (8% of the mean size, and at most 0.11 eV), and the change in the work of separation by 0.07 eV on average (8% of the mean size, and at most 0.18 eV). Harder searches on other potentials found a form over 0.05 eV lower, in the bulk or at the interface, in none of 20 random cases, and on the faces in 4 of 20. None of those tests had a compound wire or SiO2. ", "lab_check": "Too few measurements could be compared to pass or fail our segregation energies at interfaces. Against the only one, a loosely measured enthalpy at Al's interface with Al₂O₃, r²SCAN bound the guest too weakly, by 57% of the measured size.", "clean_interface": {"method": "r²SCAN", "surface_cells_of_wire_and_partner": [4, 3], "angle_between_their_shortest_lattice_vectors_deg": 30.0, "wire_strain_percent": 0, "partner_principal_strains_percent": [1.4, 1.4], "wire_thickness_A": 14.8, "partner_thickness_A": 10.3, "wire_atoms_in_a_full_layer": 12, "wire_atoms_added_at_the_interface": 0, "wires_outer_layers": [{"atoms": 12, "spacing_from_the_partners_first_layer_A": 2.27}], "pairs_across_the_interface": {"Ru-C": {"shortest_A": 2.71}, "Ru-Si": {"shortest_A": 2.44, "within_3.08_A": {"pairs_per_nm2": 23.7, "mean_A": 2.65}}}, "work_of_separation_J_m2": 4.11, "work_of_parting_one_layer_within_the_wire_J_m2": 5.15, "found_by": "learned potentials' searches over translations and the number of the wire's atoms, with the lowest forms relaxed in r²SCAN. The orientation and termination were chosen, and the interface was kept sharp."}, "in_the_perfect_crystal": [{"form": "interstitial", "r²SCAN": {"nearest_site_of_the_clean_cell_A": 1.89, "guest_to_neighbours_A": {"Ru": [2.02, 2.02, 2.02, 2.02, 2.02, 2.02]}, "guest_Voronoi_volume_A3": 8.2, "largest_move_of_the_host_A": 0.13, "guest_Bader_charge_e": -0.12}}, {"form": "in place of Ru", "r²SCAN": {"site_without_the_guest": {"neighbours": "12 Ru at a mean 2.67 Å", "Voronoi_volume_A3": 13.5}, "guest_off_that_site_A": 0.63, "guest_to_neighbours_A": {"Ru": [2.19, 2.19, 2.45, 2.46, 2.48, 2.48]}, "guest_Voronoi_volume_A3": 12.8, "largest_move_of_the_host_A": 0.06, "guest_Bader_charge_e": -0.16, "above_the_lowest_eV": 1.07}}], "at_the_interface": [{"form": "interstitial, 0.2 Å from the plane, towards the SiC", "such_places_per_nm2": 3.95, "r²SCAN": {"nearest_site_of_the_clean_cell_A": 1.61, "guest_to_neighbours_A": {"C": [1.59], "Ru": [2.11, 2.12, 2.12], "Si": [2.12, 2.12, 2.12]}, "guest_Voronoi_volume_A3": 8.6, "largest_move_of_the_host_A": 0.16, "guest_Bader_charge_e": 0.25, "segregation_energy_eV": -1.45}}, {"form": "interstitial, 0.3 Å from the plane, towards the SiC", "such_places_per_nm2": 3.95, "r²SCAN": {"nearest_site_of_the_clean_cell_A": 1.56, "guest_to_neighbours_A": {"C": [1.56], "Si": [2.12, 2.12, 2.12], "Ru": [2.13, 2.13, 2.13]}, "guest_Voronoi_volume_A3": 8.6, "largest_move_of_the_host_A": 0.16, "guest_Bader_charge_e": 0.29, "segregation_energy_eV": -1.36}}, {"form": "interstitial, 2.0 Å from the plane", "such_places_per_nm2": 11.84, "r²SCAN": {"nearest_site_of_the_clean_cell_A": 1.64, "guest_to_neighbours_A": {"Ru": [1.99, 2.02, 2.03, 2.04, 2.05, 2.23]}, "guest_Voronoi_volume_A3": 8.9, "largest_move_of_the_host_A": 0.47, "guest_Bader_charge_e": -0.08, "segregation_energy_eV": -0.67}}, {"form": "interstitial, 2.0 Å from the plane", "such_places_per_nm2": 3.95, "r²SCAN": {"nearest_site_of_the_clean_cell_A": 1.8, "guest_to_neighbours_A": {"Ru": [1.99, 1.99, 1.99, 2.06, 2.06, 2.06]}, "guest_Voronoi_volume_A3": 8.3, "largest_move_of_the_host_A": 0.19, "guest_Bader_charge_e": -0.07, "segregation_energy_eV": -0.36}}, {"form": "in place of Ru, 1.6 Å from the plane", "such_places_per_nm2": 11.84, "r²SCAN": {"site_without_the_guest": {"neighbours": "1 Si at a mean 2.44 Å and 9 Ru at a mean 2.67 Å", "Voronoi_volume_A3": 14.2}, "guest_off_that_site_A": 0.7, "guest_to_neighbours_A": {"Ru": [2.12, 2.15, 2.18, 2.24], "Si": [2.78]}, "guest_Voronoi_volume_A3": 13.0, "largest_move_of_the_host_A": 0.38, "guest_Bader_charge_e": -0.14, "segregation_energy_eV": 0.01}}, {"form": "interstitial, 4.3 Å from the plane", "such_places_per_nm2": 3.95, "r²SCAN": {"nearest_site_of_the_clean_cell_A": 1.88, "guest_to_neighbours_A": {"Ru": [2.02, 2.02, 2.02, 2.03, 2.03, 2.03]}, "guest_Voronoi_volume_A3": 8.3, "largest_move_of_the_host_A": 0.15, "guest_Bader_charge_e": -0.16, "segregation_energy_eV": 0.15}}], "lowest_form": {"segregation_energy_eV": {"r²SCAN": -1.45, "PBEsol": -1.55, "RPBE": -1.3}, "agreement": "The methods agree on the sign. In r²SCAN, PBEsol and RPBE the interface binds the guest. They span 0.25 eV, or 16% of the largest."}, "cohesion": {"method": "The cell is parted between its two materials by 13 Å of vacuum, with a dipole correction, and relaxed. The change in the work of separation is the guest's energy on the faces less that in its lowest form at the interface (Rice and Wang's measure), so a positive one strengthens it and a negative one embrittles it. This is ideal brittle parting, with no plasticity, and it matters only as far as the guest gathers there. r²SCAN relaxed 3 of the potential's forms on the faces. The two materials stay joined at the cell's second interface.", "lab_check": "This sort missed its lab check, of the sign of a guest's effect on adhesion. With the guest in the lowest form that counted on either face, r²SCAN (in some cases r²SCAN+rVV10) had the right sign in 12 of 13 cases where it lowers a measured adhesion, and in 6 of 11 where it raises one (3 of 11 before we found values on oxides' faces unsound, and stopped counting them). With the guest kept on the wire's face those were 9 of 13 and 9 of 11. Most of the measurements are loose, and a bare face can be far more reactive than a real one.", "doubts": ["Some of these results are doubtful; see the notes after them."], "with_the_guest_on_the_face_of_the_wire": {"form": "added, 1.2 Å beyond the outermost plane of the face of Ru", "r²SCAN": {"guest_to_neighbours_A": {"Ru": [2.01, 2.01, 2.01]}, "largest_move_of_the_host_A": 0.12, "guest_Bader_charge_e": 0.02, "change_in_work_function_eV": 0.19, "segregation_energy_eV": -1.18}, "change_in_work_of_separation_eV_per_guest": {"r²SCAN": 0.27, "PBEsol": 0.42, "RPBE": 0.35}, "at_this_coverage": {"r²SCAN": {"J_m2": 0.06, "percent_of_the_clean_work": 1.4}}, "agreement": "The methods agree on the sign. In r²SCAN, PBEsol and RPBE it raises the work of this parting, which may not be the easiest. They span 0.15 eV, or 36% of the largest."}, "with_the_guest_on_the_face_of_the_other_material": {"form": "added, 1.0 Å beyond the outermost plane of the face of SiC", "r²SCAN": {"guest_to_neighbours_A": {"C": [1.79], "Si": [1.99, 1.99, 1.99]}, "largest_move_of_the_host_A": 0.23, "guest_Bader_charge_e": -1.11, "change_in_work_function_eV": 0.08, "segregation_energy_eV": -1.56}, "change_in_work_of_separation_eV_per_guest": {"r²SCAN": -0.1, "PBEsol": -0.29, "RPBE": -0.24}, "at_this_coverage": {"r²SCAN": {"J_m2": -0.02, "percent_of_the_clean_work": -0.5}}, "agreement": "The methods agree on the sign. In r²SCAN, PBEsol and RPBE it lowers the work of this parting, which may not be the easiest. They span 0.19 eV, or 66% of the largest."}, "notes_on_the_results": {"doubts": ["A form on the faces that relaxed about 0.1 eV lower isn't counted, since in it the guest has sunk into the other material, or displaced one of its atoms.", "In r²SCAN, PBEsol and RPBE, on the faces, the cell without the guest is magnetic, and the guest can change its moments."]}}, "structure": {"about": "The lowest form at the interface, relaxed in r²SCAN, in Å, from the guest outwards. The interface is normal to z.", "cell": [[8.113, 4.684, 0.0], [-8.113, 4.684, 0.0], [0.0, 0.0, 25.065]], "atoms": "B 0.00 0.00 0.00; C 0.00 0.00 1.59; Ru 1.40 -0.76 -1.39; Ru -1.36 -0.83 -1.39; Ru -0.05 1.60 -1.39; Si 1.92 -0.08 0.90; Si -0.89 1.70 0.90; Si -1.03 -1.63 0.90; Ru 0.01 -3.16 -1.34; Ru -2.75 1.58 -1.34; Ru 2.74 1.60 -1.34; C 2.71 1.56 1.46; C -2.71 1.57 1.46; C 0.00 -3.13 1.46; Si 0.00 0.00 3.45; Ru 0.00 0.00 -3.50; C 0.02 3.15 1.63; C 2.72 -1.59 1.63; C -2.74 -1.56 1.63; Si 1.78 3.18 0.88; Si 1.86 -3.14 0.89; Si -3.65 -0.05 0.89; Ru 2.67 -3.13 -1.42; Ru -4.04 -0.74 -1.42; Ru 1.38 3.88 -1.42; Ru 4.08 -0.81 -1.42; Ru 1.34 -2.35 -3.47; Ru 1.36 2.34 -3.47; Ru -2.71 0.01 -3.47; Ru -1.34 -2.35 -3.49; Ru 2.70 0.02 -3.49; Ru -1.37 2.33 -3.49; C 0.91 1.56 4.05; C -1.81 0.01 4.05; C 0.89 -1.57 4.05; Si 2.71 1.56 3.41; Si -2.71 1.56 3.41; Si 0.00 -3.13 3.41; Si 0.00 3.13 3.48; Si 2.71 -1.57 3.48; Si -2.71 -1.57 3.48; Si 4.49 -1.51 0.89; Si 4.56 1.55 0.89; C -1.81 3.11 4.07; C 3.60 0.01 4.07; C -1.79 -3.12 4.07; C 5.41 0.00 1.61; C -5.41 0.00 1.61; Ru 5.37 1.56 -1.42; Ru -1.36 -0.78 -5.60; Ru 1.36 -0.78 -5.60; Ru 0.00 1.57 -5.60; Ru -0.01 -4.68 -3.48; Ru 4.05 2.34 -3.48; Ru 4.06 -2.34 -3.48; Si 0.91 1.56 5.95; Si 0.89 -1.57 5.95; Si -1.80 0.01 5.95; C -4.49 1.56 4.07; C -4.52 -1.58 4.07; Ru 0.00 -3.12 -5.61; Ru -2.71 1.56 -5.61; Ru 2.70 1.56 -5.61; Si 5.41 0.00 3.47; Si -5.41 0.00 3.47; Ru -5.41 0.00 -3.49; Ru 5.41 0.00 -3.49; C -0.88 1.56 6.57; C 1.79 -0.02 6.57; C -0.91 -1.54 6.57; Ru -2.69 -3.11 -5.59; Ru 4.05 -0.77 -5.59; Ru -1.35 3.89 -5.59; Ru 2.71 -3.11 -5.59; Ru -4.05 -0.78 -5.59; Ru 1.35 3.90 -5.59; Ru 6.77 -0.74 -1.42; Si -1.81 3.11 5.96; Si 3.60 0.01 5.96; Si -1.79 -3.12 5.96; Si 7.17 -0.04 0.89; C 1.79 3.14 6.57; C -3.61 -0.02 6.57; C 1.82 -3.12 6.57; Si -4.50 1.56 5.96; Si -4.51 -1.57 5.96; Ru 0.00 0.00 -7.73; C 4.50 -1.55 6.57; C 4.53 1.56 6.57; Ru 1.36 -2.34 -7.73; Ru -2.71 0.00 -7.73; Ru 1.35 2.35 -7.73; Ru 2.70 0.00 -7.74; Ru -1.36 -2.34 -7.74; Ru -1.35 2.34 -7.74; C -7.22 0.01 4.07; Si -0.91 1.56 8.47; Si -0.90 -1.57 8.47; Si 1.81 0.01 8.47; Ru 4.05 -2.34 -7.74; Ru -4.05 -2.34 -7.74; Ru 0.00 4.68 -7.74; C 0.00 0.00 9.15; Si 1.81 3.11 8.47; Si -3.60 0.01 8.47; Si 1.79 -3.12 8.47; Si -7.22 0.01 5.96; Ru 5.41 0.00 -7.73; Ru -5.41 0.00 -7.73; C -2.70 1.56 8.94; C 2.70 1.56 8.94; C 0.00 -3.12 8.94; C 0.00 3.12 9.12; C -2.70 -1.56 9.12; C 2.70 -1.56 9.12; Si 4.50 1.56 8.47; Si 4.51 -1.57 8.47; C 7.20 -0.02 6.57; Ru -1.35 -0.78 -9.87; Ru 0.00 1.56 -9.87; Ru 1.35 -0.78 -9.87; Ru 0.00 -3.12 -9.87; Ru 2.70 1.56 -9.87; Ru -2.70 1.56 -9.87; C -5.41 0.00 9.15; C 5.41 0.00 9.15; Ru 2.70 -3.12 -9.88; Ru -4.06 -0.78 -9.88; Ru -2.71 -3.12 -9.88; Ru 4.06 -0.78 -9.88; Ru -0.01 1.56 10.98; Ru -1.35 -0.79 10.98; Ru 1.36 -0.78 10.98; Si 7.22 0.01 8.47; Ru -2.70 1.56 11.04; Ru 2.70 1.56 11.04; Ru 0.00 -3.12 11.04; Ru -4.05 -0.78 10.98; Ru 1.35 3.90 10.98; Ru 2.70 -3.12 10.98; Ru -1.35 3.91 10.98; Ru 4.06 -0.79 10.98; Ru -6.76 -0.78 -9.88; Ru 6.76 -0.78 -9.88; Ru 0.00 0.00 -12.00; Ru -2.70 -0.01 -12.00; Ru 1.34 2.35 -12.00; Ru 1.36 -2.33 -12.00; Ru 2.71 -0.01 -12.00; Ru -1.36 -2.34 -12.00; Ru -1.34 2.35 -12.00; Ru 5.40 1.56 10.98; Ru 0.00 4.67 -12.00; Ru 4.05 -2.34 -12.00; Ru -4.05 -2.33 -12.00; Ru -5.41 0.00 -12.00; Ru 5.41 0.00 -12.00"}, "run_times": ["relaxations with the learned potential PET-MAD, which propose the guest's sites, 4 runs (96 to 156 atoms): 93 to 290 s each on 16 vCPUs (AMD EPYC, Intel Xeon).", "r²SCAN relaxation, 12 runs (96 to 157 atoms): 79 to 696 s each on 8 vCPUs (AMD EPYC, Intel Xeon).", "r²SCAN single point, with a search for lower electronic states, in the DFT code, 3 runs (96 to 97 atoms): 659 to 976 s each on 8 vCPUs (AMD EPYC).", "PBEsol stresses of the perfect crystal, for its lattice, in the DFT code (2 atoms): 13 s on 16 vCPUs (AMD EPYC).", "PBEsol single point, with a search for lower electronic states, in the DFT code, 2 runs (96 to 97 atoms): 377 to 387 s each on 8 vCPUs (AMD EPYC).", "RPBE stresses of the perfect crystal, for its lattice, in the DFT code (2 atoms): 13 s on 16 vCPUs (AMD EPYC).", "RPBE single point, with a search for lower electronic states, in the DFT code, 2 runs (96 to 97 atoms): 409 to 478 s each on 8 vCPUs (AMD EPYC).", "r²SCAN single point, with a search for lower electronic states, in the DFT code, 7 runs (156 to 157 atoms): 652 to 1,507 s each on 16 vCPUs (AMD EPYC, AMD EPYC 9755).", "PBEsol single point, with a search for lower electronic states, in the DFT code, 2 runs (156 to 157 atoms): 613 to 648 s each on 16 vCPUs (Intel Xeon).", "RPBE single point, with a search for lower electronic states, in the DFT code, 2 runs (156 to 157 atoms): 293 to 522 s each on 16 vCPUs (AMD EPYC).", "r²SCAN relaxation (156 atoms): 30 s on one H200.", "r²SCAN relaxation, 4 runs (156 to 157 atoms): 755 to 1,354 s each on 16 vCPUs (AMD EPYC, Intel Xeon).", "r²SCAN single point, with a search for lower electronic states, in the DFT code (156 atoms): 143 s on one H200.", "r²SCAN single point, with a search for lower electronic states, in the DFT code, 2 runs (157 atoms): 1,229 to 1,500 s each on 32 vCPUs (Intel Xeon).", "PBEsol single point, with a search for lower electronic states, in the DFT code, 2 runs (157 atoms): 63 to 70 s each on one H100.", "PBEsol single point, with a search for lower electronic states, in the DFT code (156 atoms): 67 s on one H200.", "RPBE single point, with a search for lower electronic states, in the DFT code, 2 runs (157 atoms): 56 to 65 s each on one H100.", "RPBE single point, with a search for lower electronic states, in the DFT code (156 atoms): 71 s on one H200."]}